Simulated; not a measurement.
{"formula": "YbPdF4", "space_group": "I4/mcm", "property": "band gap and magnetic moments under pressure", "method": {"name": "r²SCAN, from cells of slightly less and more volume with the shape and atoms relaxed, at 0 K", "program": "dft", "known_error": "In our tests of r²SCAN on nine mostly stiff crystals without moments, the gap's dE/d ln V was on average 1.0 eV from the measured one and its dE/dP 7 meV per GPa, though a soft crystal's error per GPa can be many times that, and those tests say nothing of a magnet's slopes."}, "notes": ["The slopes leave out spin–orbit coupling, which can change them.", "The remaining notes are on the crystal's structure and ground state.", "r²SCAN binds trivalent Yb too weakly, by about 0.6 eV for each Yb atom beyond its usual error, and divalent YbCl₂ by 0.4, in our tests against measurement. It also puts Yb's filled 4f levels too high, which narrows the gap of a compound of divalent Yb or closes it.", "Beside the open 4f shell of trivalent Ce, Eu or Yb, the gap in r²SCAN usually opens at the 4f levels, and was 4 to 8 times too narrow in our tests on five oxides.", "r²SCAN can choose the wrong magnetic order, or give one to a crystal that really has none."], "caution": "Some of these results are doubtful; see the notes after them.", "structure": {"cell": {"a": 5.32, "c": 11.564}, "sites": [["Yb", "4a", 0, 0, 0.25], ["Pd", "4d", 0, 0.5, 0], ["F", "16l", 0.1891, 0.6891, 0.147]], "relaxed_in": "r²SCAN", "starting_structure": "a calculated one from the Open Quantum Materials Database"}, "values": {"gap_slope_with_pressure_meV_per_GPa": 1.6, "gap_slope_with_log_volume_eV": -0.17, "least_direct_gap_slope_with_log_volume_eV": -0.17, "log_moment_slope_with_log_volume": null, "hydrostatic_bulk_modulus_GPa": 104}, "ground_state": {"method": "r²SCAN", "program": "dft", "energy_above_hull_meV_per_atom": 132, "band_gap_eV": 0.08, "band_gap_with_spin_orbit_eV": 0.08, "magnetic_order": "antiferromagnetic", "kind_of_order_is_decided_in_this_method": false}, "notes_on_the_results": {"notes": ["With 1% less and more volume (steps of 0.01 in ln V), and the shape and atoms relaxed, in the same magnetic order, the pressure changes by +1.06 and −1.01 GPa, which is a bulk modulus of 104 GPa. Each 1% of volume changes a by 0.39% and c by 0.22%.", "The r²SCAN gap changes by +2 meV when squeezed and by −2 meV when stretched, so dE/d ln V is −0.17 eV and dE/dP is 1.6 meV per GPa.", "The gap stays direct, so the least direct gap has nearly the same slope.", "The integral of the spin density's size, which is 0.34 μB per atom, changes by −0.09% when squeezed and by +0.08% when stretched, but some spins turn over, so no slope is given.", "A slope of under 1 eV in the volume is within the method's error, so even its sign is unsure.", "The remaining notes are on the crystal's structure and ground state.", "The magnetic order is undecided, since the lowest states are too close to rank with confidence.", "The ground state's band edges weren't searched for again with spin–orbit coupling, so its gap with that may be too wide."]}, "run_times": {"this_property": ["r²SCAN relaxation in a fixed cell, 5 runs (24 atoms, 294 k-points, spin-polarised): from 3.0 min (1 step) to 7.7 min (3 steps) on 16 vCPUs (Intel Xeon), summing to 26 min.", "r²SCAN single point with band energies, 3 runs (24 atoms, 294 k-points, spin-polarised): from 74 s to 2.5 min (both of those: bands at 93 k-points) on 16 vCPUs (Intel Xeon), summing to 5.2 min.", "Together these used 8.3 vCPU-hours."]}}